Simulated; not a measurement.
{"formula": "Ta3CoAl2C", "space_group": "Fd-3m", "property": "a calculation that gave no result", "of": {"calculation": "the Boltzmann equation for a metal", "settings": {"spin-orbit": true, "functional": "PBEsol"}}, "method": {"name": "An attempt at harmonic phonons and their coupling to the electrons by linear response in PBEsol, with spin–orbit coupling, and then at the Boltzmann equation", "program": "dft"}, "structure": {"origin_choice": 2, "cell": {"a": 11.536}, "sites": [["Ta", "48f", 0.4359, 0.125, 0.125], ["Co", "16c", 0, 0, 0], ["Al", "32e", 0.2065, 0.2065, 0.2065], ["C", "16d", 0.5, 0.5, 0.5]], "relaxed_in": "r²SCAN", "starting_structure": "a calculated one from the Materials Project"}, "ground_state": {"method": "r²SCAN", "program": "dft", "energy_above_hull_meV_per_atom": 0, "magnetic_order": "none"}, "notes_on_the_results": {"notes": ["No value is given. The calculation needed more memory than a run is given here. For the linear response, the crystal was first relaxed again in PBEsol, where its volume is 1.1% smaller. The second relaxation has no spin–orbit coupling."]}, "run_times": {"this_calculation": ["PBEsol single point, 2 runs (28 atoms): 6 s (3×3×3 k-mesh) and 16 s (6×6×6 k-mesh) on 4 vCPUs (AMD EPYC).", "PBEsol relaxation (28 atoms, 5×5×5 k-mesh, 5 steps): 8 s on 16 vCPUs (AMD EPYC).", "PBEsol+SOC DFPT electron–phonon coupling with its ground state, Boltzmann resistivity and Eliashberg equations, out of memory (28 atoms, 108 k-points, 4-point q-mesh): 12 h on 60 vCPUs (Intel Xeon).", "Together these used 732 vCPU-hours."]}}